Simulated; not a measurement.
{"formula": "Cs2TiBr2F4", "space_group": "I4/mmm", "property": "electric field gradients and quadrupole couplings", "method": {"name": "r²SCAN+rVV10", "program": "dft", "known_error": "In our tests on 74 crystals, 83 quadrupole couplings of various elements lay typically 10% from the measured ones, and within 25% four times in five, though small ones can be far off."}, "notes": ["The gradients are for atoms at rest. Vzz is the tensor's principal value of largest size. A coupling is the size of eQVzz/h, for the isotope's tabulated quadrupole moment Q (Stone, IAEA, INDC(NDS)-0833, 2021).", "The remaining notes are on the crystal's structure and ground state.", "The gap of a halide in r²SCAN+rVV10 is typically 25 to 35% too narrow, by our tests."], "values": {"sites": {"Cs": {"Vzz_1e21_V_per_m2": 8.35, "asymmetry": 0.0, "isotope": "133Cs", "quadrupole_coupling_size_MHz": 0.693, "highest_NQR_line_MHz": 0.148}, "Ti": {"Vzz_1e21_V_per_m2": 10.2, "asymmetry": 0.0, "isotope": "49Ti", "quadrupole_coupling_size_MHz": 61.1, "highest_NQR_line_MHz": 13.1}, "Br": {"Vzz_1e21_V_per_m2": 18.1, "asymmetry": 0.0, "Vzz_axis": "along c (towards a neighbouring Ti)", "isotope": "79Br", "quadrupole_coupling_size_MHz": 135, "highest_NQR_line_MHz": 67.4}, "F": {"Vzz_1e21_V_per_m2": 2.97, "asymmetry": 0.52}}}, "structure": {"cell": {"a": 7.096, "c": 8.634}, "sites": [["Cs", "4d", 0, 0.5, 0.25], ["Ti", "2a", 0, 0, 0], ["Br", "4e", 0, 0, 0.2954], ["F", "8h", 0.185, 0.185, 0]], "relaxed_in": "r²SCAN+rVV10", "starting_structure": "a calculated one from the Alexandria database"}, "ground_state": {"method": "r²SCAN+rVV10", "program": "dft", "energy_above_hull_meV_per_atom": 34, "magnetic_order": "none"}, "notes_on_the_results": {"notes": ["By Löwdin's projections, Br's p orbital along the axis of Vzz holds 1.69 electrons, and the two across it 1.81 each on average. These counts move charge from anions to cations, so they compare only between sites with like neighbours, and to about 0.03 electron. In our tests an imbalance of under 0.2 electron followed the gradient poorly."]}, "run_times": {"this_property": ["r²SCAN+rVV10 single point with electric field gradients (9 atoms, 192 k-points): 18 s on 4 vCPUs (Intel Xeon).", "r²SCAN+rVV10 single point (9 atoms, 192 k-points): 24 s on 4 vCPUs (Intel Xeon).", "Together these used 2.8 vCPU-minutes."]}}